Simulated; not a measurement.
{"formula": "SrWO4", "space_group": "I4_1/a", "property": "the band gap in LAK, TASK, mTASK or HLE17, semilocal stand-ins for a hybrid", "method": {"name": "a meta-GGA made for gaps, starting from the crystal as relaxed in r²SCAN", "program": "VASP 6.6.1", "settings": {"functional": "mTASK"}, "run_in": "mTASK", "in_general": "Each meta-GGA is self-consistent on the ground state's structure and magnetic order, without spin–orbit coupling. In our tests against measured gaps, mean errors for s–p semiconductors and wide-gap insulators were: TASK +0.1 and −0.5 eV, mTASK +0.4 and +0.5, LAK −0.2 and −2.4, HLE17 −0.3 and −1.7, and r²SCAN −0.6 and −2.5. All were low for oxides with empty d shells, and TASK averaged −0.7 in oxides and fluorides. VASP gives the levels, and our own scripts find the band edges. Any check in GPAW calls Libxc through a wrapper of our own for LAK and HLE17, and makes some of its PAW files afresh."}, "values": {"band_gap_in_mTASK_in_eV": 5.78, "excess_of_the_least_direct_gap_over_the_band_gap_in_mTASK_in_eV": 0}, "structure": {"origin_choice": 2, "cell": {"a": 5.431, "c": 11.93}, "sites": [["Sr", "4a", 0, 0.25, 0.125], ["W", "4b", 0, 0.25, 0.625], ["O", "16f", 0.1411, 0.015, 0.7076]], "relaxed_in": "r²SCAN", "starting_structure": "a calculated one from the Materials Project"}, "notes_on_the_results": {"notes": ["Band gap in mTASK, by VASP, on the structure that r²SCAN gave: 5.78 eV, direct, at Γ.", "Band gap in r²SCAN itself, by our DFT code in the ground state: 4.97 eV, direct, at Γ."]}, "run_times": {"this_calculation": ["VASP, mTASK ground state and band-edge search (12 atoms, 75 k-points): 3.3 min on 16 vCPUs (Intel Xeon)."]}}